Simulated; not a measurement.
{"formula": "Nb2VC2", "space_group": "C2/m", "property": "orbital make-up of the electronic states", "method": {"name": "r²SCAN, with Löwdin's projections of the states", "program": "our DFT code", "known_error": "In our tests on 61 crystals, our DFT code and VASP agreed within 0.05 eV on a centre and 1 point on a share nine times in ten, but another choice of orbitals often changes a share by 10 to 60% of itself, and typically moves a centre by 0.1 eV, or by 0.3 for an early metal's d and 0.7 for a metal's p."}, "notes": ["Our DFT code projects the states on free atoms' orbitals, made orthogonal by Löwdin's method, and our own script averages over energy, so counts and shares are approximate.", "A shell's centre is the mean energy of the middle 80% of its filled states, over all its element's atoms, and its marks are the means around their 10% and 90% points. Its count includes its share of the bonds, so a formally empty shell has one too.", "Energies are from the Fermi level, and states are counted down to −17 eV. A shell may have gaps between its marks, so its centre is a mean and needn't be a level. Weight in a distant band can pull a mark far out, and the centre too.", "Densities of states are of both spins, and are converged to about 5%, except beside narrow peaks and in dips. Those at the Fermi level are averaged over about 0.1 eV, so beside a steep edge they take in its tail.", "The rest of the states lies in shells that aren't named, such as most elements' outer s, or in no orbital, as between the atoms. Most metals' empty p shells aren't projected on, so their neighbours' counts and shares take in part of that weight."], "values": {"filled_shells": {"Nb 4d": {"electrons_per_atom": 4.0, "centre_eV": -3.55, "lower_mark_eV": null, "upper_mark_eV": -0.8}, "V 3d": {"electrons_per_atom": 3.8, "centre_eV": -2.31, "lower_mark_eV": -6.1, "upper_mark_eV": -0.4}, "C 2p": {"electrons_per_atom": 3.2, "centre_eV": -4.48, "lower_mark_eV": -6.1, "upper_mark_eV": -2.7}}, "states_at_the_fermi_level_per_eV_per_atom": 0.41, "mean_states_per_eV_per_atom_in_ranges_from_the_fermi_level": {"−1.5 to 0 eV": 0.45, "−0.3 to 0 eV": 0.45, "0 to 0.3 eV": 0.39, "0 to 1.5 eV": 0.57}, "shares_at_the_fermi_level_percent": {"V 3d": 45, "Nb 4d": 44, "C 2p": 7, "the rest": 4}, "states_at_the_fermi_level_per_eV_per_atom_of_its_element": {"Nb 4d": 0.46, "V 3d": 0.92, "C 2p": 0.077}}, "structure": {"cell": {"a": 9.778, "b": 4.514, "c": 6.032, "beta": 113.43}, "sites": [["Nb", "4i", 0.0163, 0, 0.2618], ["Nb", "4i", 0.3282, 0, 0.9068], ["V", "4i", 0.3512, 0, 0.3999], ["C", "4i", 0.1685, 0, 0.0886], ["C", "4i", 0.4968, 0, 0.7409]], "relaxed_in": "r²SCAN", "starting_structure": "a calculated one from the Alexandria database"}, "ground_state": {"method": "r²SCAN", "program": "our DFT code", "energy_above_hull_meV_per_atom": 37, "magnetic_order": "none"}, "notes_on_the_results": {"notes": ["Part of Nb 4d lies far down, among the s bands, which pull its lower mark down to −8.7 eV, so that isn't given as a value.", "Within 1.5 eV of the Fermi level the density of states, per eV and atom and averaged over about 0.1 eV, is highest (0.80) at +1.15 eV. Within 1.5 eV of the Fermi level it is lowest (0.32) at −0.50 eV."]}, "run_times": {"this_property": ["Our DFT code, r²SCAN single point with density of states (10 atoms, 567 k-points, 3,072-point k-mesh for the density of states): 36 s on 16 vCPUs (AMD EPYC)."]}}